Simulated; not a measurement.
{"formula": "C11H12O5", "space_group": "P-1", "property": "refractive index and optical absorption", "method": {"name": "r²SCAN+rVV10 by independent particles, moved to HSE06's gap, without excitons, local fields, phonons or spin–orbit coupling", "program": "dft", "known_error": "In our tests on three crystals of molecules or rare-gas atoms the refractive index was 6 to 9% too high, partly because their relaxed cells are denser than the measured ones."}, "notes": ["The onsets rest on HSE06's gap, which is too narrow in such crystals, and leave out excitons, which lower a real edge and so take back much of that error, or reverse it. In our two tests, that gap lay 0.3 and 0.4 eV above the measured edge of absorption.", "The remaining notes are on the crystal's structure and ground state.", "In a crystal of molecules, the gap in r²SCAN+rVV10 was typically 35 to 45% narrower than by G₀W₀ in our tests."], "caution": "Some of these results are doubtful; see the notes after them.", "structure": {"cell": {"a": 6.064, "b": 7.391, "c": 10.748, "alpha": 90.51, "beta": 98.35, "gamma": 92.58}, "sites": [["C", "2i", 0.0131, 0.1063, 0.3617], ["C", "2i", 0.0544, 0.7134, 0.5903], ["C", "2i", 0.0624, 0.1748, 0.7659], ["C", "2i", 0.1418, 0.9873, 0.7498], ["C", "2i", 0.1613, 0.8726, 0.8716], ["C", "2i", 0.204, 0.6541, 0.1575], ["C", "2i", 0.3076, 0.6842, 0.6015], ["C", "2i", 0.3124, 0.7233, 0.8406], ["C", "2i", 0.3784, 0.9829, 0.7146], ["C", "2i", 0.4081, 0.7798, 0.7212], ["C", "2i", 0.4441, 0.287, 0.1049], ["H", "2i", 0.0011, 0.8208, 0.8937], ["H", "2i", 0.0293, 0.3048, 0.506], ["H", "2i", 0.0196, 0.389, 0.3527], ["H", "2i", 0.0833, 0.5586, 0.1039], ["H", "2i", 0.2384, 0.9594, 0.9502], ["H", "2i", 0.2348, 0.5865, 0.8342], ["H", "2i", 0.2564, 0.6015, 0.2509], ["H", "2i", 0.3352, 0.5393, 0.6057], ["H", "2i", 0.3476, 0.6786, 0.109], ["H", "2i", 0.3757, 0.7424, 0.5213], ["H", "2i", 0.3934, 0.0392, 0.6228], ["H", "2i", 0.4965, 0.0554, 0.7862], ["O", "2i", 0.1066, 0.8264, 0.1676], ["O", "2i", 0.1375, 0.3096, 0.7207], ["O", "2i", 0.181, 0.0364, 0.4098], ["O", "2i", 0.3335, 0.306, 0.0043], ["O", "2i", 0.3654, 0.2675, 0.2172]], "relaxed_in": "r²SCAN+rVV10", "starting_structure": "a measured one from the Crystallography Open Database"}, "values": {"refractive_index_at_long_wavelengths": 1.62, "electronic_permittivity": 2.63, "refractive_index_at_589_nm": 1.64, "refractive_index_at_589_nm_by_polarisation": {"at 28° from b": 1.59, "at 38° from c": 1.63, "at 51° from a": 1.68}, "birefringence_at_long_wavelengths": 0.082, "birefringence_at_589_nm": 0.086, "abbe_number": 63, "onset_of_direct_absorption_at_1_per_μm_eV": 6.11, "onset_above_band_gap_eV": 0.77, "onset_of_direct_absorption_at_10_per_μm_eV": 7.46, "direct_absorption_at_589_nm_per_μm": 0, "efficiency_of_an_ideal_solar_cell_0.5_μm_thick_by_direct_absorption_percent": 0.0}, "ground_state": {"method": "r²SCAN+rVV10", "program": "dft", "energy_above_hull_meV_per_atom": 231, "magnetic_order": "none"}, "notes_on_the_results": {"notes": ["Every transition is moved up by 1.36 eV, which makes the least direct gap 5.36 eV, as in HSE06. That is also its band gap, to within 0.02 eV.", "The transition across r²SCAN+rVV10's least direct gap, at Γ, is forbidden or nearly so: its Kane energy 2|p|²/m is under 0.01 eV. The first transition at that point whose mean Kane energy is 1 eV or more lies 2.28 eV higher.", "Direct absorption that is under 1 per μm, but can still matter in a thick piece, begins at the least direct gap of 5.36 eV.", "Some polarisation reaches 1 per μm at 5.49 eV, but from 5.51 to 6.01 eV none does, and only at 6.18 eV do they all. The first polarisation lies at 34° from c and the last at 33° from a, 59° apart. In between, the strongest absorption falls back to 0.00 per μm, at 5.83 eV.", "Up to 12 eV, the mean ε₂, smoothed by 0.1 eV, has peaks of 0.32 at 6.9 eV, 2.1 at 8.2 eV and 2.2 at 11.1 eV.", "A weaker band lies below the main absorption, and the onset at 1 per μm may be either's."]}, "run_times": {"this_property": ["HSE06 single point with band energies (56 atoms, 12 k-points, bands at 6 k-points): 24 s on 16 vCPUs (Intel Xeon).", "r²SCAN+rVV10 single point with independent-particle optics (56 atoms, 40 k-points, 210 bands, k·p interpolation between the k-points): 51 s on 16 vCPUs (Intel Xeon).", "r²SCAN+rVV10 single point with independent-particle optics (56 atoms, 40 k-points, 1 k-point for the optics, 81 empty bands): 30 s on 16 vCPUs (Intel Xeon).", "Together these used 28 vCPU-minutes."]}}